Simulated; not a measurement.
{"formula": "Ni5RuPt4", "space_group": "P4/mmm", "property": "Mössbauer parameters", "of": {"nucleus": "99Ru"}, "method": {"name": "r²SCAN", "program": "dft", "known_error": "In our tests its isomer shifts missed 11 measured ones by 0.06 mm/s on average, of a range of 1.9."}, "notes": ["The parameters are for atoms at rest. Velocities are for the γ ray of 89.4 keV. The coupling is eQVzz, for the excited level's tabulated quadrupole moment Q of +231 mb (Stone, IAEA, INDC(NDS)-0833, 2021).", "The hyperfine field rests on the calculated magnetic order, leaves out its orbital and dipolar parts, which can be as large, and isn't given as a value. In our tests on two oxides, with parallel spins, it was 0.9 and 2.9 times the measured one.", "The isomer shift is against Ru metal, from the density at the nucleus by a straight line that is fitted to the measured shifts of 11 sites. Four of those are complex ions, which we calculated in salts of our own choice. We haven't compared this nucleus's calculated couplings with measured ones.", "Spin–orbit coupling is left out, which can move the gradients at and beside Pt. In our tests it moved some heavy elements' by next to nothing, and Bi's in Bi₂Se₃ by over half.", "The gradients are those of the magnetic state, whose order, uneven filling of the orbitals or slight distortion can give a site a gradient or an asymmetry that the structure's symmetry forbids.", "The remaining notes are on the crystal's structure and ground state.", "r²SCAN can give a metal moments that are too large, or that the real one lacks, and can choose the wrong order."], "caution": "The crystal's structure or ground state is in some doubt; see the notes after the results.", "values": {"sites": {"Ru": {"isomer_shift_mm_per_s": -0.02, "quadrupole_coupling_mm_per_s": 0.02, "Vzz_1e21_V_per_m2": 0.26, "asymmetry": 0, "Vzz_axis": "along c", "contact_hyperfine_field_T": null}}}, "structure": {"cell": {"a": 2.684, "c": 17.858}, "sites": [["Ni", "1a", 0, 0, 0], ["Ni", "2g", 0, 0, 0.2022], ["Ni", "2g", 0, 0, 0.4055], ["Ru", "1d", 0.5, 0.5, 0.5], ["Pt", "2h", 0.5, 0.5, 0.1014], ["Pt", "2h", 0.5, 0.5, 0.3033]], "relaxed_in": "r²SCAN", "starting_structure": "a calculated one from the Alexandria database"}, "ground_state": {"method": "r²SCAN", "program": "dft", "energy_above_hull_meV_per_atom": 50, "magnetic_order": "ferromagnetic", "kind_of_order_is_decided_in_this_method": false}, "notes_on_the_results": {"notes": ["At Ru the calculation gives a contact hyperfine field of +2.3 T, counted as positive along the crystal's net spin moment.", "By Löwdin's projections, Ru's d orbitals hold 7.30 electrons, and dxy + dx²−y² − (dxz + dyz)/2 − dz² is −0.08, with z along the axis of Vzz. These counts move charge from anions to cations, so they compare only between sites with like neighbours, and to about 0.03 electron. A positive imbalance makes Vzz more positive, but uneven p orbitals, which aren't counted, often outweigh it.", "The remaining notes are on the crystal's structure and ground state.", "The magnetic order is undecided, since the lowest states are too close to rank with confidence."]}, "run_times": {"this_property": ["r²SCAN single point with electric field gradients, 2 runs (10 atoms, spin-polarised): 63 s (1,444 k-points) and 1.8 min (3,072 k-points) on 16 vCPUs (AMD EPYC).", "r²SCAN single point (10 atoms, 676 k-points, spin-polarised): 1.9 min on 4 vCPUs (AMD EPYC).", "Together these used 54 vCPU-minutes."]}}